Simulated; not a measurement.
{"formula": "ZrO", "space_group": "P-62m", "property": "optical response and colour of a metal", "method": {"name": "r²SCAN", "program": "dft", "known_error": "In our tests on 21 metals, its reflectance near 633 nm missed the measured one by 4 percentage points in the median, but by 19 to 28 in copper, TiN and AuAl₂, and in an earlier test by 38 in VN."}, "notes": ["The spectrum is that of independent particles, without local fields or spin–orbit coupling. The free electrons' damping isn't calculated, but taken as 0.1 eV. The transitions between bands are smeared by 0.1 eV, and their lifetimes, which would smooth peaks and dips, are left out.", "A reflectance is a flat surface's at normal incidence, and the colour is that of its mirror reflection in daylight. They and ε are means over polarisations. The film is free-standing and has that mean ε, and the sunlight is AM1.5G. The sphere is far smaller than the wavelength, and a value for a range is a mean over photon energy."], "caution": "Some of these results are doubtful; see the notes after them.", "values": {"unscreened_plasma_energy_of_free_electrons_eV": null, "polarisation_of_plasmon_and_onset": "none, as they are those of the mean ε", "lowest_plasmon_eV": null, "interband_onset_eV": 0.71, "reflectance_percent": {"450 nm": 50, "550 nm": 61, "633 nm": 52, "650 nm": 51}, "permittivity_at_633_nm": {"ε1": 25, "ε2": 20}, "interband_ε2": {"0.5 eV": 0.01, "0.75 eV": 1.4, "1 eV": 3.2, "1.25 eV": 4.4, "1.5 eV": 10, "2 eV": 22, "3 eV": 17, "5 eV": 5.2}, "colour_CIELAB": {"L*": 81, "a*": -6, "b*": 7, "C*": 9}, "sunlight_absorbed_by_an_opaque_piece_percent": 51, "daylight_through_a_10_nm_film_percent": 14, "width_of_hyperbolic_range_eV": 0.0, "absorption_of_a_small_sphere_in_water_um2_per_um3": {"400 to 700 nm": 11, "700 to 1350 nm": 1.1}, "mean_interband_ε2_from_800_to_2500_nm": 3.7}, "structure": {"cell": {"a": 5.285, "c": 3.192}, "sites": [["Zr", "1a", 0, 0, 0], ["Zr", "2d", "1/3", "2/3", 0.5], ["O", "3f", 0.4057, 0, 0]], "relaxed_in": "r²SCAN", "starting_structure": "a calculated one from the Materials Cloud three-dimensional crystals database, as copied in the data set Massive Atomic Diversity"}, "ground_state": {"method": "r²SCAN", "program": "dft", "energy_above_hull_meV_per_atom": 0, "magnetic_order": "none"}, "notes_on_the_results": {"notes": ["In this method it is a semimetal, whose few free carriers depend on how the Fermi level is smeared. Their plasma energy comes out about 0.8 eV (0.8 across c and 0.7 along c), which is too rough to count as a value, and the plasmon gets none either.", "Up to 8 eV, the mean ε₂ of the transitions between bands has a local peak of 38 at 2.2 eV. It first reaches 1 at 0.71 eV.", "The absorption of a small sphere of it in water has no strong, clear peak between 0.5 and 5 eV, but rises to 82 μm² per μm³ by 5 eV. The sphere's plasmon needs ε₁ near −3.5 and a small ε₂.", "From 5.39 eV to 5.88 eV, ε₁ is negative for one polarisation and positive for another, and that is the widest of several such stretches. But to count as hyperbolic it has to be larger in size than ε₂ in both, and no such range is 0.05 eV wide. Within that stretch it comes nearest at 5.60 eV, where ε is −1.3 + 4.0i across c and 0.82 + 2.5i along c.", "The remaining notes are on the crystal's structure and ground state.", "The ground state's bands, in r²SCAN, touch or overlap only slightly, and that functional can close a real gap."]}, "run_times": {"this_property": ["r²SCAN single point with independent-particle optics (6 atoms, 896 k-points, 41 empty bands): 23 min on 4 vCPUs (AMD EPYC)."]}}